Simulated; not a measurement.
{"formula": "Sc2Zn2Ga", "space_group": "C2/m", "property": "orbital make-up of the electronic states", "method": {"name": "r²SCAN, with Löwdin's projections of the states", "program": "our DFT code", "known_error": "In our tests on 61 crystals, our DFT code and VASP agreed within 0.05 eV on a centre and 1 point on a share nine times in ten, but another choice of orbitals often changes a share by 10 to 60% of itself, and typically moves a centre by 0.1 eV, or by 0.3 for an early metal's d and 0.7 for a metal's p."}, "notes": ["Our DFT code projects the states on free atoms' orbitals, made orthogonal by Löwdin's method, and our own script averages over energy, so counts and shares are approximate.", "A shell's centre is the mean energy of the middle 80% of its filled states, over all its element's atoms, and its marks are the means around their 10% and 90% points. Its count includes its share of the bonds, so a formally empty shell has one too.", "In our tests against measurement (in arXiv:1505.05245 and arXiv:2007.11150), r²SCAN put the d states of Zn and Cd 1.6 to 3.2 eV too high.", "Energies are from the Fermi level, and states are counted down to −17 eV. A shell may have gaps between its marks, so its centre is a mean and needn't be a level. Weight in a distant band can pull a mark far out, and the centre too.", "Densities of states are of both spins, and are converged to about 5%, except beside narrow peaks and in dips. Those at the Fermi level are averaged over about 0.1 eV, so beside a steep edge they take in its tail.", "The rest of the states lies in shells that aren't named, such as most elements' outer s, or in no orbital, as between the atoms. Most metals' empty p shells aren't projected on, so their neighbours' counts and shares take in part of that weight.", "The d shell of Sc is wide enough to take in part of the neighbours' states, so its weight in the filled states and at the Fermi level can be too high."], "caution": "The crystal's structure or ground state is in some doubt; see the notes after the results.", "values": {"filled_shells": {"Sc 3d": {"electrons_per_atom": 2.0, "centre_eV": -1.42, "lower_mark_eV": -5.1, "upper_mark_eV": -0.1}, "Zn 3d": {"electrons_per_atom": 9.9, "centre_eV": -7.37, "lower_mark_eV": -7.8, "upper_mark_eV": -7.0}, "Ga 4s": {"electrons_per_atom": 1.4, "centre_eV": -6.71, "lower_mark_eV": -9.0, "upper_mark_eV": -2.8}, "Ga 4p": {"electrons_per_atom": 3.3, "centre_eV": -2.56, "lower_mark_eV": -6.3, "upper_mark_eV": -0.7}}, "states_at_the_fermi_level_per_eV_per_atom": 0.75, "mean_states_per_eV_per_atom_in_ranges_from_the_fermi_level": {"−1.5 to 0 eV": 0.64, "−0.3 to 0 eV": 0.71, "0 to 0.3 eV": 0.74, "0 to 1.5 eV": 0.64}, "shares_at_the_fermi_level_percent": {"Sc 3d": 73, "Ga 4p": 8, "Zn 3d": 1, "the rest": 18}, "states_at_the_fermi_level_per_eV_per_atom_of_its_element": {"Sc 3d": 1.37, "Zn 3d": 0.019, "Ga 4s": 0.013, "Ga 4p": 0.29}}, "structure": {"cell": {"a": 10.072, "b": 4.152, "c": 9.742, "beta": 116.05}, "sites": [["Sc", "4i", 0.0158, 0, 0.3326], ["Sc", "4i", 0.1834, 0, 0.0956], ["Zn", "4i", 0.3621, 0, 0.4371], ["Zn", "4i", 0.4731, 0, 0.1149], ["Ga", "4i", 0.2756, 0, 0.6689]], "relaxed_in": "r²SCAN", "starting_structure": "a calculated one from the Alexandria database"}, "ground_state": {"method": "r²SCAN", "program": "our DFT code", "energy_above_hull_meV_per_atom": 76, "magnetic_order": "ferromagnetic", "kind_of_order_is_decided_in_this_method": false}, "notes_on_the_results": {"notes": ["Within 1.5 eV of the Fermi level the density of states, per eV and atom and averaged over about 0.1 eV, is highest (0.75) at the Fermi level. Within 1.5 eV of the Fermi level it is lowest (0.42) at the lower end of that range.", "The remaining notes are on the crystal's structure and ground state.", "The magnetic order is undecided, since the lowest states are too close to rank with confidence. DFT often gives a metal weak moments that the real one lacks, so this one's may not be real."]}, "run_times": {"this_property": ["Our DFT code, r²SCAN single point with density of states (10 atoms, 10×10×10 k-mesh, 18×18×18 k-mesh for the density of states, spin-polarised): 9.9 min on 16 vCPUs (Intel Xeon)."]}}